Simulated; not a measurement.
{"formula": "PbHfGe2O7", "space_group": "C2", "property": "relaxed structure and formation energy", "method": {"name": "r²SCAN", "program": "dft", "known_error": "On oxides and halides in our tests, it missed measured formation enthalpies by 0.07 eV per atom and volumes by 1% on average. Its competing phases and elements may have used any of our builds. Put on one zero, their energies agreed within 0.13 meV per atom in nine of ten, but about one magnetic run in fifty ended in another state."}, "notes": ["A learned potential took the relaxation's first steps, and DFT finished it. No distortion of lower symmetry was looked for, except any that an order of spins or orbitals brings, so the crystal may be unstable against one.", "The values with spin–orbit coupling rest on a further run, with no atom moved. All the others leave it out. In our tests on four compounds of Pb, formation energies lay 0.12 eV per atom below measured enthalpies on average without the coupling, and 0.03 below with it.", "The hull is built from a list of measured and predicted phases of these elements, in the same method. Most of those were relaxed by a learned potential and then loosely by DFT, which in a few left the potential's cell as it was.", "In our tests the cohesive energies of 22 transition metals missed by 0.4 eV per atom on average, and a compound carries its elements' errors in proportion.", "Without spin–orbit coupling, which lowers free atoms of Tl, Pb, Bi and Po, the cohesive energy is too high.", "A label such as O1 counts that element's sites, in the structure's order.", "The formation energy is relative to fcc Pb, hcp Hf, diamond Ge and O₂ molecules.", "Our list of phases has no other structure of this formula, so none was compared.", "The gap in r²SCAN is typically 20 to 30% too narrow, by our tests.", "With spin–orbit coupling a gap in r²SCAN is usually too narrow, so it needn't be nearer the real one than the gap without."], "values": {"formation_energy_eV_per_atom": -2.259, "energy_above_hull_meV_per_atom": 32, "cohesive_energy_eV_per_atom": 5.61, "band_gap_eV": 4.0, "gap_is_direct": false, "least_direct_gap_eV": 4.05, "density_g_per_cm3": 6.99, "volume_Å3_per_atom": 13.88, "magnetic_order": "none", "formation_energy_with_spin_orbit_eV_per_atom": -2.226, "band_gap_with_spin_orbit_eV": 3.71, "least_direct_gap_with_spin_orbit_eV": 3.76, "dimensions_of_bonding": 3, "is_polar": true, "nearest_neighbours_Å": {"Ge–O": 1.74, "Hf–O": 2.04, "Pb–O": 2.39}, "neighbours": {"Pb": "8 O (4 at 2.39 to 2.50 and 4 at 2.83 to 3.00 Å)", "Hf": "6 O (2 at 2.04, 2 at 2.06 and 2 at 2.16 Å) [HfO₆ octahedron, angles 81 to 104°]", "Ge": "4 O (1 at 1.74, 2 at 1.75 and 1 at 1.79 Å) [GeO₄ tetrahedron, angles 102 to 118°]", "O1": "2 Ge at 1.79 Å (137° apart) and 2 Pb at 3.00 Å", "O2 and O4": "1 Ge at 1.74 to 1.75 Å, 1 Hf at 2.04 to 2.16 Å and 1 Pb at 2.39 to 2.50 Å", "O3": "1 Ge at 1.75 Å, 1 Hf at 2.06 Å (Ge–O–Hf 152°) and 1 Pb at 2.83 Å"}, "shortest_distances_of_other_pairs_Å": {"Ge–Ge": 3.32, "Pb–Ge": 3.39, "Hf–Ge": 3.52, "Pb–Hf": 3.57}, "lowest_mixture_of_other_formulas": [{"formula": "HfGeO4", "space_group": "I4_1/a", "share_of_atoms": 0.545, "formation_energy_eV_per_atom": -2.828, "structure_is_from": "the Materials Project"}, {"formula": "PbGeO3", "space_group": "R-3", "share_of_atoms": 0.455, "formation_energy_eV_per_atom": -1.647, "structure_is_from": "the Materials Project"}], "energy_above_that_mixture_meV_per_atom": 32}, "structure": {"cell": {"a": 7.247, "b": 8.8, "c": 4.863, "beta": 100.04}, "sites": [["Pb", "2a", 0, 0, 0], ["Hf", "2a", 0, 0.5949, 0], ["Ge", "4c", 0.2163, 0.2736, 0.4296], ["O", "2b", 0, 0.1994, 0.5], ["O", "4c", 0.1267, 0.7809, 0.2568], ["O", "4c", 0.1758, 0.4403, 0.2326], ["O", "4c", 0.2069, 0.6292, 0.77]], "relaxed_in": "r²SCAN", "before_relaxation": {"source": "a calculated one from the Open Quantum Materials Database", "space_group": "C2", "cell": {"a": 7.225, "b": 8.74, "c": 4.848, "beta": 99.89}, "sites": [["Pb", "2a", 0, 0, 0], ["Hf", "2a", 0, 0.59, 0], ["Ge", "4c", 0.2172, 0.2689, 0.4327], ["O", "2b", 0, 0.1885, 0.5], ["O", "4c", 0.1276, 0.7778, 0.2498], ["O", "4c", 0.1765, 0.4362, 0.2323], ["O", "4c", 0.2039, 0.6213, 0.7638]]}}, "notes_on_the_results": {"notes": ["Through its 8 O, Pb shares edges with 3 Hf and 2 Ge, and corners with 2 Pb and 6 Ge. Through its 6 O, Hf shares edges with 3 Pb, and corners with 6 Ge. Through its 4 O, Ge shares an edge with 1 Pb, and corners with 3 Pb, 3 Hf and 1 Ge (Ge–O–Ge 137°).", "No moments survive from a start with parallel spins.", "The band gap is indirect, from a point near k = (0.45, 0.04, 0.29) to the zone-boundary point k = (0, 0, 0.5). The least direct gap lies at the zone-boundary point k = (0, 0, 0.5). Here k is in the reciprocal axes of the conventional cell."]}, "run_times": {"relaxation_and_ground_state": ["The learned potential PET-MAD, first guess at the structure, which DFT may not use (11 atoms): 15 s on 4 vCPUs (AMD EPYC).", "r²SCAN single point, 3 runs (11 atoms): from 12 s (48 k-points) to 21 s (64 k-points, spin-polarised) on 4 vCPUs, summing to 49 s.", "r²SCAN relaxation (11 atoms, 64 k-points, 6 steps): 12 s on 4 vCPUs (AMD EPYC).", "r²SCAN single point with band energies (11 atoms, 64 k-points, bands at 132 k-points): 13 s on 16 vCPUs (Intel Xeon).", "r²SCAN single point with band energies, 2 runs (11 atoms, 64 k-points): 6 s (bands at 10 k-points) and 8 s (bands at 15 k-points) on 4 vCPUs.", "r²SCAN+SOC single point with band energies, 2 runs (11 atoms, 48 k-points): 8 s (bands at 13 k-points) and 19 s (with a search for the band edges over many further k-points) on 16 vCPUs.", "Together these used 17 vCPU-minutes."]}}